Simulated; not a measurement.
{"formula": "SrTh(CN2)3", "space_group": "R3", "property": "orbital make-up of the electronic states", "method": {"name": "r²SCAN, with Löwdin's projections of the states", "program": "our DFT code", "known_error": "In our tests on 61 crystals, our DFT code and VASP agreed within 0.05 eV on a centre and 1 point on a share nine times in ten, but another choice of orbitals often changes a share by 10 to 60% of itself, and typically moves a centre by 0.1 eV, or by 0.3 for an early metal's d and 0.7 for a metal's p."}, "notes": ["Our DFT code projects the states on free atoms' orbitals, made orthogonal by Löwdin's method, and our own script averages over energy, so counts and shares are approximate.", "A shell's centre is the mean energy of the middle 80% of its filled states, over all its element's atoms, and its marks are the means around their 10% and 90% points. Its count includes its share of the bonds, so a formally empty shell has one too.", "What a shell has below the lowest energy that is counted, as in the 2s bands of N, O and F, is left out, so its count can be short.", "Energies are from the valence-band top, and states are counted down to −12 eV. A shell may have gaps between its marks, so its centre is a mean and needn't be a level. Weight in a distant band can pull a mark far out, and the centre too.", "The shares of the highest filled and the lowest empty state are means over any states that are degenerate with them. Those within 0.3 eV can differ, since a flatter band nearby can outweigh that state.", "In reality the 5f states of Th are much changed by spin–orbit coupling and by correlation, which are left out, so their figures are only a rough guide.", "The rest of the states lies in shells that aren't named, such as most elements' outer s, or in no orbital, as between the atoms. At the lowest empty state it is so large that the named shells are a poor description. Most metals' empty p shells aren't projected on, so their neighbours' counts and shares take in part of that weight.", "The empty d shell of Sr is projected on for the shares, and not for the counts.", "The d shells of Sr and Th are wide enough to take in part of the neighbours' states, so their weight in the filled states can be too high.", "The f shell of Th is empty in the free atom, so its count is mixed in from other states, and its weight in the filled states depends much on the projection.", "r²SCAN puts the empty f levels of Th too low, so their share of the lowest empty states can be too high.", "These states are calculated without spin–orbit coupling, which would split Th 5f and Th 6d.", "The remaining notes are on the crystal's structure and ground state.", "The gap in r²SCAN is typically 20 to 30% too narrow, by our tests."], "values": {"filled_shells": {"Th 6d": {"electrons_per_atom": 1.6, "centre_eV": -3.93, "lower_mark_eV": -5.9, "upper_mark_eV": -0.7}, "Th 5f": {"electrons_per_atom": 0.6, "centre_eV": -2.17, "lower_mark_eV": -5.5, "upper_mark_eV": -0.2}, "C 2p": {"electrons_per_atom": 1.9, "centre_eV": -4.31, "lower_mark_eV": -5.1, "upper_mark_eV": -3.8}, "N 2p": {"electrons_per_atom": 3.9, "centre_eV": -2.78, "lower_mark_eV": -5.5, "upper_mark_eV": -0.3}}, "shares_within_0.3_eV_of_the_valence_band_top_percent": {"N 2p": 90, "Th 5f": 4, "Sr 4d": 1, "Th 6d": 1, "the rest": 3}, "shares_within_0.3_eV_of_the_conduction_band_bottom_percent": {"Th 5f": 51, "Th 6d": 6, "Sr 4d": 6, "C 2p": 4, "N 2p": 2, "the rest": 30}, "shares_of_the_highest_filled_state_percent": {"N 2p": 94, "Th 5f": 1, "the rest": 4}, "shares_of_the_lowest_empty_state_percent": {"Th 5f": 38, "N 2p": 1, "C 2p": 1, "the rest": 60}}, "structure": {"cell": {"a": 6.859, "c": 15.335}, "sites": [["Sr", "3a", 0, 0, 0], ["Th", "3a", 0, 0, 0.3578], ["C", "9b", 0.0374, 0.4171, 0.8511], ["N", "9b", 0.0818, 0.3739, 0.9234], ["N", "9b", 0.1336, 0.3374, 0.1121]], "relaxed_in": "r²SCAN", "starting_structure": "a calculated one from the Alexandria database"}, "ground_state": {"method": "r²SCAN", "program": "our DFT code", "energy_above_hull_meV_per_atom": 50, "magnetic_order": "none"}, "run_times": {"this_property": ["Our DFT code, r²SCAN single point with density of states, 2 runs (11 atoms, 5×5×5 k-mesh, 10×10×10 k-mesh for the density of states): 23 to 24 s each on 16 vCPUs (AMD EPYC).", "Of these, the runs added for the analysis of the shells (methods run: r²SCAN) used 6.4 vCPU-minutes.", "Of these, the runs added for the analysis of the band edges (methods run: r²SCAN) used 6.1 vCPU-minutes.", "A calculation may also rest on runs that weren't added for it."]}}